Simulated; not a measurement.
{"formula": "WMoS4", "space_group": "Cmm2", "property": "point defect", "of": {"defect": "Nb on Mo's site"}, "method": {"name": "r²SCAN+rVV10 supercell at one k-point, searched from several starting structures in PBEsol, corrected for its size, and set against HSE06's band edges", "program": "VASP 6.6.1, with our DFT code for the band edges and the permittivity, and pydefect 0.10.1 for the correction", "known_error": "Twenty-four acceptors' levels were 0.26 eV from measured ones on average, and mostly too deep; formation energies were 0.5 eV off for Schottky and Frenkel pairs, nearly all in halides, and a like calculation of neutral oxygen vacancies was 0.8 eV off."}, "notes": ["Charges from +1 to −1 were calculated, in a supercell of 48 atoms whose images lie 9.6 Å apart. There, at one mean-value k-point, away from Γ, VASP relaxed seven defect structures with PBEsol, and then, with r²SCAN+rVV10, the best at each charge that the defect held. A relaxation stops, often at its first step in the second functional, once it is predicted to gain under 4 meV more in the first or 8 meV in the second, and that gain is counted. One that runs out of steps may have up to 50 meV left. The size correction (after Kumagai and Oba) uses a static permittivity of 5.3 to 14.0 by axis.", "Where Nb has a partly filled d or f shell, its levels are less sure, since r²SCAN misplaces such a shell.", "Only the nearest neighbours are listed, so longer bonds may be left out."], "caution": "The crystal's structure or ground state is in some doubt; see the notes after the results.", "values": {"host_band_gap_eV": 1.53, "stable_charges": [0, -1], "transition_levels": [{"charges": "0/-1", "above_valence_band_eV": 0.1, "below_conduction_band_eV": 1.43, "kind": "shallow acceptor"}], "formation_energy_with_fermi_level_at_valence_band_top_eV": {"0": 0.23, "-1": 0.34}, "formation_energy_with_fermi_level_in_mid_gap_eV": -0.43, "growth_for_these_energies": {"favours_the_defect": "most", "chemical_potentials_from_elements_at_0_K_eV": {"Nb": -2.98, "Mo": -2.28}, "in_equilibrium_with": ["solid WS₂ from the Materials Project", "solid NbS₂ from the Materials Project"]}}, "structure": {"cell": {"a": 3.179, "b": 12.644, "c": 5.488}, "sites": [["W", "2a", 0, 0, 0], ["Mo", "2b", 0, 0.5, 0.4978], ["S", "4e", 0, 0.1233, 0.3318], ["S", "4e", 0, 0.3769, 0.833]], "relaxed_in": "r²SCAN+rVV10", "starting_structure": "a calculated one from the Open Quantum Materials Database"}, "ground_state": {"method": "r²SCAN+rVV10", "program": "our DFT code", "energy_above_hull_meV_per_atom": 3, "magnetic_order": "none"}, "notes_on_the_results": {"notes": ["Aligned by the mean electrostatic potential, HSE06's valence-band top lies 0.26 eV below r²SCAN+rVV10's, and its conduction-band bottom 0.19 eV above r²SCAN+rVV10's, whose gap is 1.08 eV with the supercell's settings. These values leave out spin–orbit coupling, which narrows the ground state's gap by 0.05 eV. Unless it is said below, a deep level stays put while those edges move, so its depth changes by that edge's shift.", "The level (0/−1) is shallow: no deeper state of its hole was found by a search that began in PBEsol, and a hydrogen-like model with a calculated band mass of 0.76 free-electron masses binds it by roughly 0.1 eV.", "At a charge of −1, it has 6 S at 2.46 Å, where Mo had 6 S at 2.41 Å.", "These energies put the crystal 3 meV per atom above its competing phases of other formulas, which is within the functional's error, so it is taken as level with them, which narrows the chemical potentials' range or fixes them.", "With the Fermi level less than 1.20 eV below the conduction-band bottom its energy is below zero, so it would form until it had pushed the Fermi level back.", "The remaining notes are on the crystal's structure and ground state.", "At its size, the gap in r²SCAN+rVV10 is typically 20 to 40% too narrow, by our tests, and can be under half the real one."]}, "run_times": {"this_property": ["Our DFT code, r²SCAN single point, 2 runs (6 atoms): 5 s (120 k-points) and 9 s (360 k-points) on 4 vCPUs (AMD EPYC).", "Our DFT code, r²SCAN single point with band energies, 4 runs (6 atoms): from 6 s (120 k-points, bands at 35 k-points) to 8 s (162 k-points, bands at 4 k-points) on 4 vCPUs (AMD EPYC), summing to 30 s.", "Our DFT code, HSE06 single point with band energies (6 atoms, 162 k-points, bands at 3 k-points): 60 s on 16 vCPUs (AMD EPYC).", "Our DFT code, r²SCAN DFPT Γ-point phonons, permittivity and Born charges with their ground state (6 atoms, 160 k-points, further k-points of its own for the field's response): 25 s on 16 vCPUs (AMD EPYC).", "pydefect, finite-size charge corrections, 6 runs: 2 to 3 s each on 4 vCPUs, summing to 13 s.", "Its runs, timed or not, include those on the perfect crystal, and any on an element, but not those behind its hull of competing phases."]}}